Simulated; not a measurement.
{"series": "The resistance of grain boundaries in TiN (rock salt): the misorientation of the (114) twin, on other planes through [1-10]", "what_changes": "the plane's inclination to (114). A member keeps its usual name, which may be another description of the same boundary.", "about": "These values are gathered from the members' own records, and the series may have further members that aren't given here. A pair of members is compared in the methods that have both. The methods disagree on it if two put it in opposite orders, each by more than any stated margin, and it's otherwise too close to tell if one is within that margin. Signs are counted likewise. A percentage is null where the mean size is within the margin. Agreement between methods doesn't show that they're right.", "quantities": [{"quantity": "the specific resistance at 300 K, in fΩ m²", "methods_and_checks": ["Landauer transmission from plane-wave DFT, in r²SCAN, PBEsol and LAK (the meta-GGA of Lebeda, Aschebrock and Kümmel), across one flat, ordered boundary that r²SCAN relaxed from potentials' proposals. The resistance leaves out the perfect crystals' ballistic one. We found no usable measurement of the resistance of a boundary or fault in such a compound. On elemental metals' clean boundaries this method missed its lab check, as in earlier studies, since real polycrystals resisted up to several times as much."], "members": [{"member": "Σ9 (114)[1-10] symmetric tilt boundary, at 0.0°", "note": "In the transmission's longer slab r²SCAN leaves a force of 0.19 eV/Å on a relaxed atom.", "r²SCAN": 2.1, "PBEsol": 1.98, "LAK": 2.19}, {"member": "Σ9 (111)/(-1-15)[1-10] asymmetric tilt boundary, at 35.3°", "note": "Few or none of the search's random starts led straight to this form, so a lower one may well exist. In the transmission's longer slab r²SCAN leaves a force of 0.24 eV/Å on a relaxed atom.", "r²SCAN": 1.73, "PBEsol": 1.72, "LAK": 1.73}, {"member": "Σ9 (771)/(-5-57)[1-10] asymmetric tilt boundary, at 64.8°", "note": "Few or none of the search's random starts led straight to this form, so a lower one may well exist. In the transmission's longer slab r²SCAN leaves a force of 0.27 eV/Å on a relaxed atom.", "r²SCAN": 1.4, "PBEsol": 1.37, "LAK": 1.41}, {"member": "Σ9 (221)[1-10] symmetric tilt boundary, at 90.0°", "note": "In the transmission's longer slab r²SCAN leaves a force of 0.11 eV/Å on a relaxed atom.", "r²SCAN": 1.31, "PBEsol": 1.31, "LAK": 1.3}], "agreement": {"margin": 0.02, "all methods": {"on_each_member's_sign": {"agree": 4, "disagree": 0}, "on_each_pair's_order": {"agree": 6, "disagree": 0}}, "PBEsol against r²SCAN": {"on_each_member's_sign": {"agree": 4, "disagree": 0}, "on_each_pair's_order": {"agree": 6, "disagree": 0}, "mean_difference": -0.04, "mean_absolute_difference_as_percent_of_the_mean_size": 2.4, "mean_absolute_difference_in_changes_between_members_as_percent_of_their_mean_size": 14.1}, "LAK against r²SCAN": {"on_each_member's_sign": {"agree": 4, "disagree": 0}, "on_each_pair's_order": {"agree": 6, "disagree": 0}, "mean_difference": 0.0225, "mean_absolute_difference_as_percent_of_the_mean_size": 1.7, "mean_absolute_difference_in_changes_between_members_as_percent_of_their_mean_size": 11.5}}}]}